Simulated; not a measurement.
{"formula": "MnRhAs2", "space_group": "Pmc2_1", "property": "surface energy and work function", "of": {"face": "(0 0 1)", "terminations": ["As, with As at 0.50 Å beneath it as cut", "MnRh, with As at 1.16 Å beneath it as cut"]}, "method": {"name": "r²SCAN on a slab", "program": "dft", "known_error": "In our r²SCAN tests on four faces of Fe and Ni, work functions were 0.25 to 1.0 eV too low, and Fe's mean surface energy matched measurement; other magnets' are untested."}, "notes": ["The slab was started in the crystal's magnetic order, and no other was tried at the face.", "The surface stress is rough: in our test on one face of a metal, it went from 0.8 to 1.9 N/m with the mesh and the thickness.", "The moments are sizes, for each element's outermost atoms, however deep those lie. Each is within a sphere whose radius is about 0.4 of its atom's shortest bond, so a change in that bond at the face changes the value by that alone.", "The cut breaks 13.4 Mn–As (2.56 to 2.61 Å), 13.4 Rh–As (2.45 to 2.54 Å), 4.5 Mn–Mn (2.88 Å) and 4.5 Rh–Rh (2.89 Å) bonds per nm², for the two new faces together.", "The slab's two sides differ, so its energy and stress are their means, and any pair of numbers is in the order of the terminations.", "The slab is bare and stoichiometric. A learned potential (PET-OMat) chose its cut and starting positions, from which r²SCAN relaxed it, with its middle held. A reconstruction may have been missed, and no other thickness was tried.", "The remaining notes are on the crystal's structure and ground state.", "r²SCAN can give a metal moments that are too large, or that the real one lacks, and can choose the wrong order."], "caution": "Some of these results are doubtful; see the notes after them.", "structure": {"cell": {"a": 3.623, "b": 6.198, "c": 5.664}, "sites": [["Mn", "2a", 0, 0.0422, 0], ["Rh", "2b", 0.5, 0.4526, 0.0107], ["As", "2a", 0, 0.3363, 0.2992], ["As", "2b", 0.5, 0.1674, 0.7104]], "relaxed_in": "r²SCAN", "starting_structure": "a calculated one from the Open Quantum Materials Database", "slab": {"atoms": 32, "thickness_A": 11.3, "surface_cell": {"a": 3.62, "b": 12.4, "gamma": 90.0}}}, "values": {"mean_surface_energy_J_per_m2": 1.37, "work_function_eV": [5.23, 4.31], "mean_tensile_surface_stress_averaged_over_directions_N_per_m": 2.2, "outer_atoms_move_out_from_slab_middle_A": [{"As": -0.05}, {"Rh": -0.16, "Mn": 0.04}], "moment_within_spheres_of_topmost_atoms_μB": [{"Mn": 3.09}, {"Mn": 3.98}], "their_moment_within_spheres_in_the_crystal_μB": [{"Mn": 3.35}, {"Mn": 3.35}]}, "ground_state": {"method": "r²SCAN", "program": "dft", "energy_above_hull_meV_per_atom": 74, "magnetic_order": "antiferromagnetic"}, "notes_on_the_results": {"notes": ["Another cut of this face, which the learned potential puts about as low or lower, wasn't calculated to the end or failed a check."]}, "run_times": {"this_property": ["The learned potential PET-OMat, first guess at the structure, which DFT may not use (16 atoms): 8 s on 4 vCPUs (AMD EPYC).", "The learned potential PET-OMat, screening and relaxations of candidate slabs, 3 runs (at most 96 atoms): from 42 s (1 face) to 3.6 min (13 faces) on 16 vCPUs (AMD EPYC), summing to 5.2 min.", "r²SCAN relaxation in a fixed cell, 4 runs (spin-polarised, cell with vacuum): from 79 s (32 atoms, 30 k-points, 5 steps) to 4.5 min (48 atoms, 30 k-points, 5 steps) on 16 vCPUs (Intel Xeon), summing to 11 min.", "r²SCAN single point, 7 runs (spin-polarised): from 69 s (16 atoms, 900 k-points) to 3.7 min (48 atoms, 60 k-points, cell with vacuum) on 16 vCPUs, summing to 16 min.", "Together these used 8.6 vCPU-hours.", "These runs were for 4 cuts of its faces together."]}}